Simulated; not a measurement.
{"formula": "Ca5MnO6", "space_group": "C2/m", "property": "refractive index and optical absorption", "method": {"name": "r²SCAN+U by independent particles, moved to HSE06's gap, without excitons, local fields, phonons or spin–orbit coupling", "program": "dft", "known_error": "We have no test on magnets, and in our tests on 54 other crystals with direct gaps over 1.2 eV, it missed the refractive index measured below the gap by 3% on average."}, "notes": ["In a magnet one shift for all transitions is crude, and those within an ion's own shell, which colour many such crystals, are missing.", "The onsets share the error of HSE06's gap. We have no test on such salts of divalent manganese, and in our tests on ten ionic halides without moments, to which it gave 4 to 6 eV, HSE06 was 1.1 to 2.6 eV narrower than the measured band gap.", "The remaining notes are on the crystal's structure and ground state.", "In our tests on oxides of divalent Mn or Ni, the gap in r²SCAN with a U was mostly too narrow, by up to 1.8 eV.", "r²SCAN+U can choose the wrong magnetic order, or give one to a crystal that really has none."], "structure": {"cell": {"a": 17.358, "b": 3.354, "c": 5.802, "beta": 109.39}, "sites": [["Ca", "2a", 0, 0, 0], ["Ca", "4i", 0.1647, 0, 0.8299], ["Ca", "4i", 0.335, 0, 0.6657], ["Mn", "2d", 0, 0.5, 0.5], ["O", "4i", 0.0793, 0, 0.4197], ["O", "4i", 0.2491, 0, 0.2521], ["O", "4i", 0.418, 0, 0.0893]], "relaxed_in": "r²SCAN+U (U = 1.7 eV on Mn)", "starting_structure": "a calculated one from the Materials Project"}, "values": {"refractive_index_at_long_wavelengths": 1.86, "electronic_permittivity": 3.46, "refractive_index_at_589_nm": 1.89, "birefringence_at_long_wavelengths": 0.005, "birefringence_at_589_nm": 0.005, "abbe_number": 40, "onset_of_direct_absorption_at_1_per_μm_eV": 5.08, "onset_above_band_gap_eV": 0.64, "onset_of_direct_absorption_at_10_per_μm_eV": 5.93, "direct_absorption_at_589_nm_per_μm": 0, "efficiency_of_an_ideal_solar_cell_0.5_μm_thick_by_direct_absorption_percent": 0.0}, "ground_state": {"method": "r²SCAN+U", "program": "dft", "energy_above_hull_meV_per_atom": 16, "magnetic_order": "antiferromagnetic"}, "notes_on_the_results": {"notes": ["Every transition is moved up by 0.98 eV, which makes the least direct gap 4.44 eV, as in HSE06. That is also its band gap, to within 0.02 eV.", "The transition across r²SCAN+U's least direct gap is forbidden or nearly so: its Kane energy 2|p|²/m is under 0.01 eV. The first transition at that point whose mean Kane energy is 1 eV or more lies 1.41 eV higher.", "Direct absorption that is under 1 per μm, but can still matter in a thick piece, begins at the least direct gap of 4.44 eV.", "Some polarisation reaches 1 per μm at 5.04 eV, and at 5.18 eV all of them do, a spread of 0.14 eV. The first polarisation lies at 5° from b and the last at 22° from a, 87° apart."]}, "run_times": {"this_property": ["HSE06 single point with band energies (24 atoms, 24 k-points, bands at 5 k-points, spin-polarised): 64 s on 16 vCPUs (AMD EPYC).", "r²SCAN+U single point with independent-particle optics, 2 runs (24 atoms, 144 k-points, spin-polarised): 51 s (1 k-point for the optics, 98 empty bands) and 49 min (130 empty bands) on 16 vCPUs (AMD EPYC).", "Together these used 14 vCPU-hours."]}}